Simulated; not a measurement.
{"formula": "Sr4MgV3O12", "space_group": "I4/mmm", "property": "a calculation that gave no result", "of": {"calculation": "magnetocrystalline anisotropy", "settings": {"functional": "r2SCAN", "self-consistent": false}}, "method": {"name": "magnetocrystalline anisotropy, for the crystal as relaxed in r²SCAN+U (U = 1 eV on V)", "program": "dft"}, "notes": ["The remaining notes are on the crystal's structure and ground state.", "r²SCAN+U can choose the wrong magnetic order, or give one to a crystal that really has none.", "A U can give moments to a compound with one d electron that really has none, as it does the metal SrVO₃, and VO₂, whose ions really pair.", "With a U, an order of the d orbitals can distort a crystal far more than it really does."], "caution": "The crystal's structure or ground state is in some doubt; see the notes after the results.", "structure": {"cell": {"a": 7.755, "c": 7.68}, "sites": [["Sr", "8f", 0.25, 0.25, 0.25], ["Mg", "2a", 0, 0, 0], ["V", "2b", 0, 0, 0.5], ["V", "4c", 0, 0.5, 0], ["O", "4d", 0, 0.5, 0.25], ["O", "4e", 0, 0, 0.2652], ["O", "8i", 0.2643, 0, 0], ["O", "8j", 0.2424, 0.5, 0]], "relaxed_in": "r²SCAN+U (U = 1 eV on V)", "starting_structure": "a calculated one from the Alexandria database"}, "ground_state": {"method": "r²SCAN+U", "program": "dft", "energy_above_hull_meV_per_atom": 80, "magnetic_order": "antiferromagnetic", "kind_of_order_is_decided_in_this_method": false}, "notes_on_the_results": {"notes": ["The anisotropy is not settled, since second variation couldn't be solved, and self-consistent runs alone aren't made for an order of so low a symmetry. The finest k-mesh has 32 points, with a smearing of 0.05 eV.", "The remaining notes are on the crystal's structure and ground state.", "The crystal's relaxation began in space group Im-3m with 20 atoms in the primitive cell, and didn't keep that symmetry.", "The magnetic order is undecided, since the lowest states are too close to rank with confidence.", "The gap depends on the order: in r²SCAN+U and on the same k-points, another state, with a net moment of 1.0 μB per formula unit, has a gap that is 0.09 eV narrower."]}, "run_times": {"this_calculation": ["r²SCAN single point with force-theorem magnetic anisotropy, stopped by an error (40 atoms, 32 k-points, spin-polarised): 69 s on 16 vCPUs (Intel Xeon).", "r²SCAN single point (40 atoms, 32 k-points, spin-polarised): 23 s on 16 vCPUs (Intel Xeon).", "pymatgen, Ewald sums of magnetic dipoles: 1 s on 4 vCPUs (AMD EPYC).", "Together these used 25 vCPU-minutes."]}}